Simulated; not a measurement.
{"series": "XPS shifts: single H atoms in oxygen vacancies in amorphous In–Ga oxide (In:Ga = 1:2)", "what_changes": "the site", "about": "These values are gathered from the members' own records, and the series may have further members that aren't given here. A pair of members is compared in the methods that have both. The methods disagree on it if two put it in opposite orders, each by more than any stated margin, and it's otherwise too close to tell if one is within that margin. Signs are counted likewise. A percentage is null where the mean size is within the margin. Agreement between methods doesn't show that they're right.", "quantities": [{"quantity": "the change from the perfect film in the mean initial-state shift of the O within 4 Å of the defect at charge −1 (with two electrons trapped on metals), in eV", "methods_and_checks": ["Plane-wave PAW DFT in VASP 6.6.1, with the potentials In_d, Ga_d_GW, Zn, O and H, at 450 eV, in a periodic amorphous cell of about 72 metal atoms, made self-consistent at the one k-point (¼, ¼, ¼). Each run begins with a rough one in PBEsol, which in a charged cell gives a BRMIX warning, as it starts from neutral atoms. Every run is a single point at a structure that r²SCAN relaxed in our DFT code, in a cell that a learned potential had quenched. A defect's structure is a minimum from a search about one site. It needn't be the lowest there, nor its charge the stable one. The cell has one defect for about 100 O, and a uniform background cancels any charge. Its O are matched to the perfect film's by the least movement, which also names any vacant site, and a distance from the defect is from the nearest of that site and its H. r²SCAN and LAK are meta-GGAs, and HSE06 is a screened hybrid. A shift is a core electron's binding energy, as XPS sees it, less its element's mean in the perfect cell. An initial-state shift has no hole, and is that of the depth of r²SCAN's 1s level, for the metals too. A shift with the hole comes from the cost in total energy of taking an electron from one atom's O 1s, In 3d, Ga 2p or Zn 2p shell and out of the cell, while the valence electrons relax, without spin, and the atoms and the other core electrons are held. That cost less the 1s level's depth is set against its mean over eight O, or two atoms of that metal, drawn at random from the perfect cell, and the difference is added to the initial-state shift. A defect's cell is aligned with the perfect one on the levels of the half of the atoms that lie furthest from the defect. The atoms described are any hydroxyl's O, the nearest metal to any H on metal and, where electrons are trapped, the nearby metal or pair of metals whose spheres gain most s electrons in r²SCAN. Beside an H, those must also match the metals that hold the electrons in our DFT code. If that leaves no O or no metal, the most changed one is added, which is that within 4 Å whose 1s level the defect moves most, up or down. In, Ga and Zn count as bonded to O within 2.65, 2.35 and 2.5 Å, and to H within 2.45, 2.2 and 2.25, and H to O within 1.3. An initial-state shift can have the wrong sign beside a defect: in our first 450 or so defects, r²SCAN's hole added 0.4 to 1.0 eV at a hydroxyl, and took 0.3 to 1.0 eV from a metal with trapped electrons, 0.2 ± 0.1 from a hydride's metal and 0.1 ± 0.2 from an O beside a vacancy. Beside a charged defect that was alone, with no free carriers, the shifts would be roughly 0.2 eV higher for each positive charge and lower for each negative one, which can be 100% of them, and that isn't added. The few drawn atoms leave the zero of the shifts with a hole unsure by about 0.04 eV, or 8% of a shift of 0.5 eV. In five defects' cells, a cutoff of 600 eV or four k-points moved r²SCAN's shifts by at most 0.01 eV, or 2% of their mean size. Between gases, such shifts were within about 5% of those of PySCF with all electrons, though each metal had only two or three gases. No larger cell was tried, and no second code has repeated a film. Against hydroxyls' measured O 1s shifts in eight crystalline hydroxides and oxyhydroxides, r²SCAN's were 14% (0.16 eV) off on average, mostly too small, which passes our bar of 25%. LAK's and HSE06's were 12% off. In amorphous InGaZnO₄, ZnGa₂O₄ and ZnAl₂O₄, seven separations of O 1s from a metal's line, less the same in that metal's own oxide, were 92% (0.23 eV) off in r²SCAN, which misses that bar, though the sources themselves scatter by 0.1 to 0.3 eV. The shifts of metal–metal bonds in GaSe and InSe had the right sign and were 33% too small, but are too few for a test. No shift at a vacancy or a hydride was checked."], "members": [{"member": "cell 1, site 135", "note": "Its form is of a sort that in HSE06 is almost never as stable as charge +1, except in Ga-rich films with no In.", "r²SCAN": -0.01}, {"member": "cell 1, site 140", "note": "Its form is of a sort that in HSE06 is almost never as stable as charge +1, except in Ga-rich films with no In.", "r²SCAN": 0.08}, {"member": "cell 1, site 165", "note": "Its form is of a sort that in HSE06 is almost never as stable as charge +1, except in Ga-rich films with no In. Its form relaxes to another structure in HSE06.", "r²SCAN": -0.03}, {"member": "cell 2, site 159", "note": "Its form lies over another that a wider search found at its site. Its form is of a sort that in HSE06 is almost never as stable as charge +1, except in Ga-rich films with no In.", "r²SCAN": -0.22}, {"member": "cell 2, site 164", "note": "Its form lies over another that a wider search found at its site. Its form is of a sort that in HSE06 is almost never as stable as charge +1, except in Ga-rich films with no In.", "r²SCAN": -0.21}, {"member": "cell 2, site 166", "note": "Its form is shallow in r²SCAN, and may ionise in a larger cell. Its form lies over another that a wider search found at its site. Its form is of a sort that in HSE06 is almost never as stable as charge +1, except in Ga-rich films with no In.", "r²SCAN": 0.18}, {"member": "cell 3, site 121", "note": "Its form is of a sort that in HSE06 is almost never as stable as charge +1, except in Ga-rich films with no In.", "r²SCAN": -0.11}, {"member": "cell 3, site 164", "note": "Its form lies over another that a wider search found at its site. Its form is of a sort that in HSE06 is almost never as stable as charge +1, except in Ga-rich films with no In.", "r²SCAN": -0.06}, {"member": "cell 3, site 99", "note": "Its form lies over another that a wider search found at its site. Its form is of a sort that in HSE06 is almost never as stable as charge +1, except in Ga-rich films with no In.", "r²SCAN": -0.19}, {"member": "cell 4, site 116", "note": "Its form is shallow in r²SCAN, and may ionise in a larger cell. Its form is of a sort that in HSE06 is almost never as stable as charge +1, except in Ga-rich films with no In.", "r²SCAN": -0.11}, {"member": "cell 4, site 120", "note": "Its form is shallow in r²SCAN, and may ionise in a larger cell. Its form lies over another that a wider search found at its site. Its form is of a sort that in HSE06 is almost never as stable as charge +1, except in Ga-rich films with no In.", "r²SCAN": 0.11}, {"member": "cell 4, site 93", "note": "Its form lies over another that a wider search found at its site. Its form is of a sort that in HSE06 is almost never as stable as charge +1, except in Ga-rich films with no In.", "r²SCAN": -0.06}, {"member": "cell 4, site 93, from a later search", "note": "Its form is shallow in r²SCAN, and may ionise in a larger cell. Its form is of a sort that in HSE06 is almost never as stable as charge +1, except in Ga-rich films with no In.", "r²SCAN": 0.01}, {"member": "cell 5, site 73", "note": "Its form is of a sort that in HSE06 is almost never as stable as charge +1, except in Ga-rich films with no In.", "r²SCAN": -0.11}, {"member": "cell 5, site 80", "note": "Its form leaves a lasting rearrangement of the film. Its form is of a sort that in HSE06 is almost never as stable as charge +1, except in Ga-rich films with no In.", "r²SCAN": 0.09}, {"member": "cell 5, site 87", "note": "Its form is of a sort that in HSE06 is almost never as stable as charge +1, except in Ga-rich films with no In.", "r²SCAN": -0.1}, {"member": "cell 6, site 135", "note": "Its form is of a sort that in HSE06 is almost never as stable as charge +1, except in Ga-rich films with no In.", "r²SCAN": -0.22}, {"member": "cell 6, site 160", "note": "Its form lies over another that a wider search found at its site. Its form is of a sort that in HSE06 is almost never as stable as charge +1, except in Ga-rich films with no In.", "r²SCAN": -0.13}, {"member": "cell 6, site 92", "note": "Its form is of a sort that in HSE06 is almost never as stable as charge +1, except in Ga-rich films with no In.", "r²SCAN": -0.14}, {"member": "cell 7, site 105", "note": "Its form leaves a lasting rearrangement of the film. Its form lies over another that a wider search found at its site. Its form is of a sort that in HSE06 is almost never as stable as charge +1, except in Ga-rich films with no In.", "r²SCAN": -0.1}, {"member": "cell 7, site 131", "note": "Its form lies over another that a wider search found at its site. Its form is of a sort that in HSE06 is almost never as stable as charge +1, except in Ga-rich films with no In.", "r²SCAN": -0.04}, {"member": "cell 7, site 89", "note": "Its form leaves a lasting rearrangement of the film. Its form is of a sort that in HSE06 is almost never as stable as charge +1, except in Ga-rich films with no In.", "r²SCAN": 0.03}, {"member": "cell 8, site 115", "note": "Its form leaves a lasting rearrangement of the film. Its form is of a sort that in HSE06 is almost never as stable as charge +1, except in Ga-rich films with no In.", "r²SCAN": 0.19}, {"member": "cell 8, site 72", "note": "Its form is of a sort that in HSE06 is almost never as stable as charge +1, except in Ga-rich films with no In."}, {"member": "cell 8, site 95", "note": "Its form lies over another that a wider search found at its site. Its form is of a sort that in HSE06 is almost never as stable as charge +1, except in Ga-rich films with no In.", "r²SCAN": -0.17}]}, {"quantity": "the change from the perfect film in the number of the cell's O with an initial-state shift of over +0.8 eV at charge −1 (with two electrons trapped on metals)", "methods_and_checks": ["Plane-wave PAW DFT in VASP 6.6.1, with the potentials In_d, Ga_d_GW, Zn, O and H, at 450 eV, in a periodic amorphous cell of about 72 metal atoms, made self-consistent at the one k-point (¼, ¼, ¼). Each run begins with a rough one in PBEsol, which in a charged cell gives a BRMIX warning, as it starts from neutral atoms. Every run is a single point at a structure that r²SCAN relaxed in our DFT code, in a cell that a learned potential had quenched. A defect's structure is a minimum from a search about one site. It needn't be the lowest there, nor its charge the stable one. The cell has one defect for about 100 O, and a uniform background cancels any charge. Its O are matched to the perfect film's by the least movement, which also names any vacant site, and a distance from the defect is from the nearest of that site and its H. r²SCAN and LAK are meta-GGAs, and HSE06 is a screened hybrid. A shift is a core electron's binding energy, as XPS sees it, less its element's mean in the perfect cell. An initial-state shift has no hole, and is that of the depth of r²SCAN's 1s level, for the metals too. A shift with the hole comes from the cost in total energy of taking an electron from one atom's O 1s, In 3d, Ga 2p or Zn 2p shell and out of the cell, while the valence electrons relax, without spin, and the atoms and the other core electrons are held. That cost less the 1s level's depth is set against its mean over eight O, or two atoms of that metal, drawn at random from the perfect cell, and the difference is added to the initial-state shift. A defect's cell is aligned with the perfect one on the levels of the half of the atoms that lie furthest from the defect. The atoms described are any hydroxyl's O, the nearest metal to any H on metal and, where electrons are trapped, the nearby metal or pair of metals whose spheres gain most s electrons in r²SCAN. Beside an H, those must also match the metals that hold the electrons in our DFT code. If that leaves no O or no metal, the most changed one is added, which is that within 4 Å whose 1s level the defect moves most, up or down. In, Ga and Zn count as bonded to O within 2.65, 2.35 and 2.5 Å, and to H within 2.45, 2.2 and 2.25, and H to O within 1.3. An initial-state shift can have the wrong sign beside a defect: in our first 450 or so defects, r²SCAN's hole added 0.4 to 1.0 eV at a hydroxyl, and took 0.3 to 1.0 eV from a metal with trapped electrons, 0.2 ± 0.1 from a hydride's metal and 0.1 ± 0.2 from an O beside a vacancy. Beside a charged defect that was alone, with no free carriers, the shifts would be roughly 0.2 eV higher for each positive charge and lower for each negative one, which can be 100% of them, and that isn't added. The few drawn atoms leave the zero of the shifts with a hole unsure by about 0.04 eV, or 8% of a shift of 0.5 eV. In five defects' cells, a cutoff of 600 eV or four k-points moved r²SCAN's shifts by at most 0.01 eV, or 2% of their mean size. Between gases, such shifts were within about 5% of those of PySCF with all electrons, though each metal had only two or three gases. No larger cell was tried, and no second code has repeated a film. Against hydroxyls' measured O 1s shifts in eight crystalline hydroxides and oxyhydroxides, r²SCAN's were 14% (0.16 eV) off on average, mostly too small, which passes our bar of 25%. LAK's and HSE06's were 12% off. In amorphous InGaZnO₄, ZnGa₂O₄ and ZnAl₂O₄, seven separations of O 1s from a metal's line, less the same in that metal's own oxide, were 92% (0.23 eV) off in r²SCAN, which misses that bar, though the sources themselves scatter by 0.1 to 0.3 eV. The shifts of metal–metal bonds in GaSe and InSe had the right sign and were 33% too small, but are too few for a test. No shift at a vacancy or a hydride was checked."], "members": [{"member": "cell 1, site 135", "note": "Its form is of a sort that in HSE06 is almost never as stable as charge +1, except in Ga-rich films with no In.", "r²SCAN": 0.0}, {"member": "cell 1, site 140", "note": "Its form is of a sort that in HSE06 is almost never as stable as charge +1, except in Ga-rich films with no In.", "r²SCAN": 1.0}, {"member": "cell 1, site 165", "note": "Its form is of a sort that in HSE06 is almost never as stable as charge +1, except in Ga-rich films with no In. Its form relaxes to another structure in HSE06.", "r²SCAN": 0.0}, {"member": "cell 2, site 159", "note": "Its form lies over another that a wider search found at its site. Its form is of a sort that in HSE06 is almost never as stable as charge +1, except in Ga-rich films with no In.", "r²SCAN": 0.0}, {"member": "cell 2, site 164", "note": "Its form lies over another that a wider search found at its site. Its form is of a sort that in HSE06 is almost never as stable as charge +1, except in Ga-rich films with no In.", "r²SCAN": 1.0}, {"member": "cell 2, site 166", "note": "Its form is shallow in r²SCAN, and may ionise in a larger cell. Its form lies over another that a wider search found at its site. Its form is of a sort that in HSE06 is almost never as stable as charge +1, except in Ga-rich films with no In.", "r²SCAN": 2.0}, {"member": "cell 3, site 121", "note": "Its form is of a sort that in HSE06 is almost never as stable as charge +1, except in Ga-rich films with no In.", "r²SCAN": 0.0}, {"member": "cell 3, site 164", "note": "Its form lies over another that a wider search found at its site. Its form is of a sort that in HSE06 is almost never as stable as charge +1, except in Ga-rich films with no In.", "r²SCAN": 1.0}, {"member": "cell 3, site 99", "note": "Its form lies over another that a wider search found at its site. Its form is of a sort that in HSE06 is almost never as stable as charge +1, except in Ga-rich films with no In.", "r²SCAN": 0.0}, {"member": "cell 4, site 116", "note": "Its form is shallow in r²SCAN, and may ionise in a larger cell. Its form is of a sort that in HSE06 is almost never as stable as charge +1, except in Ga-rich films with no In.", "r²SCAN": 0.0}, {"member": "cell 4, site 120", "note": "Its form is shallow in r²SCAN, and may ionise in a larger cell. Its form lies over another that a wider search found at its site. Its form is of a sort that in HSE06 is almost never as stable as charge +1, except in Ga-rich films with no In.", "r²SCAN": 1.0}, {"member": "cell 4, site 93", "note": "Its form lies over another that a wider search found at its site. Its form is of a sort that in HSE06 is almost never as stable as charge +1, except in Ga-rich films with no In.", "r²SCAN": -1.0}, {"member": "cell 4, site 93, from a later search", "note": "Its form is shallow in r²SCAN, and may ionise in a larger cell. Its form is of a sort that in HSE06 is almost never as stable as charge +1, except in Ga-rich films with no In.", "r²SCAN": -1.0}, {"member": "cell 5, site 73", "note": "Its form is of a sort that in HSE06 is almost never as stable as charge +1, except in Ga-rich films with no In.", "r²SCAN": 0.0}, {"member": "cell 5, site 80", "note": "Its form leaves a lasting rearrangement of the film. Its form is of a sort that in HSE06 is almost never as stable as charge +1, except in Ga-rich films with no In.", "r²SCAN": -2.0}, {"member": "cell 5, site 87", "note": "Its form is of a sort that in HSE06 is almost never as stable as charge +1, except in Ga-rich films with no In.", "r²SCAN": -2.0}, {"member": "cell 6, site 135", "note": "Its form is of a sort that in HSE06 is almost never as stable as charge +1, except in Ga-rich films with no In.", "r²SCAN": -1.0}, {"member": "cell 6, site 160", "note": "Its form lies over another that a wider search found at its site. Its form is of a sort that in HSE06 is almost never as stable as charge +1, except in Ga-rich films with no In.", "r²SCAN": 0.0}, {"member": "cell 6, site 92", "note": "Its form is of a sort that in HSE06 is almost never as stable as charge +1, except in Ga-rich films with no In.", "r²SCAN": -1.0}, {"member": "cell 7, site 105", "note": "Its form leaves a lasting rearrangement of the film. Its form lies over another that a wider search found at its site. Its form is of a sort that in HSE06 is almost never as stable as charge +1, except in Ga-rich films with no In.", "r²SCAN": -1.0}, {"member": "cell 7, site 131", "note": "Its form lies over another that a wider search found at its site. Its form is of a sort that in HSE06 is almost never as stable as charge +1, except in Ga-rich films with no In.", "r²SCAN": 0.0}, {"member": "cell 7, site 89", "note": "Its form leaves a lasting rearrangement of the film. Its form is of a sort that in HSE06 is almost never as stable as charge +1, except in Ga-rich films with no In.", "r²SCAN": 1.0}, {"member": "cell 8, site 115", "note": "Its form leaves a lasting rearrangement of the film. Its form is of a sort that in HSE06 is almost never as stable as charge +1, except in Ga-rich films with no In.", "r²SCAN": 0.0}, {"member": "cell 8, site 72", "note": "Its form is of a sort that in HSE06 is almost never as stable as charge +1, except in Ga-rich films with no In.", "r²SCAN": -1.0}, {"member": "cell 8, site 95", "note": "Its form lies over another that a wider search found at its site. Its form is of a sort that in HSE06 is almost never as stable as charge +1, except in Ga-rich films with no In.", "r²SCAN": 0.0}]}, {"quantity": "the change from the perfect film in the mean initial-state shift of the O within 4 Å of the defect at charge +1, in eV", "methods_and_checks": ["Plane-wave PAW DFT in VASP 6.6.1, with the potentials In_d, Ga_d_GW, Zn, O and H, at 450 eV, in a periodic amorphous cell of about 72 metal atoms, made self-consistent at the one k-point (¼, ¼, ¼). Each run begins with a rough one in PBEsol, which in a charged cell gives a BRMIX warning, as it starts from neutral atoms. Every run is a single point at a structure that r²SCAN relaxed in our DFT code, in a cell that a learned potential had quenched. A defect's structure is a minimum from a search about one site. It needn't be the lowest there, nor its charge the stable one. The cell has one defect for about 100 O, and a uniform background cancels any charge. Its O are matched to the perfect film's by the least movement, which also names any vacant site, and a distance from the defect is from the nearest of that site and its H. r²SCAN and LAK are meta-GGAs, and HSE06 is a screened hybrid. A shift is a core electron's binding energy, as XPS sees it, less its element's mean in the perfect cell. An initial-state shift has no hole, and is that of the depth of r²SCAN's 1s level, for the metals too. A shift with the hole comes from the cost in total energy of taking an electron from one atom's O 1s, In 3d, Ga 2p or Zn 2p shell and out of the cell, while the valence electrons relax, without spin, and the atoms and the other core electrons are held. That cost less the 1s level's depth is set against its mean over eight O, or two atoms of that metal, drawn at random from the perfect cell, and the difference is added to the initial-state shift. A defect's cell is aligned with the perfect one on the levels of the half of the atoms that lie furthest from the defect. The atoms described are any hydroxyl's O, the nearest metal to any H on metal and, where electrons are trapped, the nearby metal or pair of metals whose spheres gain most s electrons in r²SCAN. Beside an H, those must also match the metals that hold the electrons in our DFT code. If that leaves no O or no metal, the most changed one is added, which is that within 4 Å whose 1s level the defect moves most, up or down. In, Ga and Zn count as bonded to O within 2.65, 2.35 and 2.5 Å, and to H within 2.45, 2.2 and 2.25, and H to O within 1.3. An initial-state shift can have the wrong sign beside a defect: in our first 450 or so defects, r²SCAN's hole added 0.4 to 1.0 eV at a hydroxyl, and took 0.3 to 1.0 eV from a metal with trapped electrons, 0.2 ± 0.1 from a hydride's metal and 0.1 ± 0.2 from an O beside a vacancy. Beside a charged defect that was alone, with no free carriers, the shifts would be roughly 0.2 eV higher for each positive charge and lower for each negative one, which can be 100% of them, and that isn't added. The few drawn atoms leave the zero of the shifts with a hole unsure by about 0.04 eV, or 8% of a shift of 0.5 eV. In five defects' cells, a cutoff of 600 eV or four k-points moved r²SCAN's shifts by at most 0.01 eV, or 2% of their mean size. Between gases, such shifts were within about 5% of those of PySCF with all electrons, though each metal had only two or three gases. No larger cell was tried, and no second code has repeated a film. Against hydroxyls' measured O 1s shifts in eight crystalline hydroxides and oxyhydroxides, r²SCAN's were 14% (0.16 eV) off on average, mostly too small, which passes our bar of 25%. LAK's and HSE06's were 12% off. In amorphous InGaZnO₄, ZnGa₂O₄ and ZnAl₂O₄, seven separations of O 1s from a metal's line, less the same in that metal's own oxide, were 92% (0.23 eV) off in r²SCAN, which misses that bar, though the sources themselves scatter by 0.1 to 0.3 eV. The shifts of metal–metal bonds in GaSe and InSe had the right sign and were 33% too small, but are too few for a test. No shift at a vacancy or a hydride was checked."], "members": [{"member": "cell 1, site 135", "r²SCAN": 0.13}, {"member": "cell 1, site 140", "note": "Its form leaves a lasting rearrangement of the film.", "r²SCAN": 0.11}, {"member": "cell 1, site 165", "note": "Its form lies over another that a wider search found at its site."}, {"member": "cell 2, site 159", "r²SCAN": 0.06}, {"member": "cell 2, site 164", "r²SCAN": 0.15}, {"member": "cell 2, site 166", "r²SCAN": 0.2}, {"member": "cell 3, site 121", "r²SCAN": 0.26}, {"member": "cell 3, site 164", "r²SCAN": 0.18}, {"member": "cell 3, site 99", "r²SCAN": -0.08}, {"member": "cell 4, site 116", "r²SCAN": 0.15}, {"member": "cell 4, site 120", "r²SCAN": 0.06}, {"member": "cell 4, site 93", "r²SCAN": 0.29}, {"member": "cell 5, site 73", "r²SCAN": 0.17}, {"member": "cell 5, site 80", "r²SCAN": 0.14}, {"member": "cell 5, site 87", "note": "Its form relaxes to another structure in HSE06.", "r²SCAN": 0.14}, {"member": "cell 6, site 135", "r²SCAN": -0.02}, {"member": "cell 6, site 160", "r²SCAN": 0.17}, {"member": "cell 6, site 92"}, {"member": "cell 7, site 105", "note": "Its form lies over another that a wider search found at its site.", "r²SCAN": 0.06}, {"member": "cell 7, site 131", "r²SCAN": 0.12}, {"member": "cell 7, site 89", "note": "Its form leaves a lasting rearrangement of the film."}, {"member": "cell 8, site 115", "r²SCAN": 0.29}, {"member": "cell 8, site 72", "r²SCAN": 0.17}, {"member": "cell 8, site 95", "r²SCAN": -0.07}]}, {"quantity": "the change from the perfect film in the number of the cell's O with an initial-state shift of over +0.8 eV at charge +1", "methods_and_checks": ["Plane-wave PAW DFT in VASP 6.6.1, with the potentials In_d, Ga_d_GW, Zn, O and H, at 450 eV, in a periodic amorphous cell of about 72 metal atoms, made self-consistent at the one k-point (¼, ¼, ¼). Each run begins with a rough one in PBEsol, which in a charged cell gives a BRMIX warning, as it starts from neutral atoms. Every run is a single point at a structure that r²SCAN relaxed in our DFT code, in a cell that a learned potential had quenched. A defect's structure is a minimum from a search about one site. It needn't be the lowest there, nor its charge the stable one. The cell has one defect for about 100 O, and a uniform background cancels any charge. Its O are matched to the perfect film's by the least movement, which also names any vacant site, and a distance from the defect is from the nearest of that site and its H. r²SCAN and LAK are meta-GGAs, and HSE06 is a screened hybrid. A shift is a core electron's binding energy, as XPS sees it, less its element's mean in the perfect cell. An initial-state shift has no hole, and is that of the depth of r²SCAN's 1s level, for the metals too. A shift with the hole comes from the cost in total energy of taking an electron from one atom's O 1s, In 3d, Ga 2p or Zn 2p shell and out of the cell, while the valence electrons relax, without spin, and the atoms and the other core electrons are held. That cost less the 1s level's depth is set against its mean over eight O, or two atoms of that metal, drawn at random from the perfect cell, and the difference is added to the initial-state shift. A defect's cell is aligned with the perfect one on the levels of the half of the atoms that lie furthest from the defect. The atoms described are any hydroxyl's O, the nearest metal to any H on metal and, where electrons are trapped, the nearby metal or pair of metals whose spheres gain most s electrons in r²SCAN. Beside an H, those must also match the metals that hold the electrons in our DFT code. If that leaves no O or no metal, the most changed one is added, which is that within 4 Å whose 1s level the defect moves most, up or down. In, Ga and Zn count as bonded to O within 2.65, 2.35 and 2.5 Å, and to H within 2.45, 2.2 and 2.25, and H to O within 1.3. An initial-state shift can have the wrong sign beside a defect: in our first 450 or so defects, r²SCAN's hole added 0.4 to 1.0 eV at a hydroxyl, and took 0.3 to 1.0 eV from a metal with trapped electrons, 0.2 ± 0.1 from a hydride's metal and 0.1 ± 0.2 from an O beside a vacancy. Beside a charged defect that was alone, with no free carriers, the shifts would be roughly 0.2 eV higher for each positive charge and lower for each negative one, which can be 100% of them, and that isn't added. The few drawn atoms leave the zero of the shifts with a hole unsure by about 0.04 eV, or 8% of a shift of 0.5 eV. In five defects' cells, a cutoff of 600 eV or four k-points moved r²SCAN's shifts by at most 0.01 eV, or 2% of their mean size. Between gases, such shifts were within about 5% of those of PySCF with all electrons, though each metal had only two or three gases. No larger cell was tried, and no second code has repeated a film. Against hydroxyls' measured O 1s shifts in eight crystalline hydroxides and oxyhydroxides, r²SCAN's were 14% (0.16 eV) off on average, mostly too small, which passes our bar of 25%. LAK's and HSE06's were 12% off. In amorphous InGaZnO₄, ZnGa₂O₄ and ZnAl₂O₄, seven separations of O 1s from a metal's line, less the same in that metal's own oxide, were 92% (0.23 eV) off in r²SCAN, which misses that bar, though the sources themselves scatter by 0.1 to 0.3 eV. The shifts of metal–metal bonds in GaSe and InSe had the right sign and were 33% too small, but are too few for a test. No shift at a vacancy or a hydride was checked."], "members": [{"member": "cell 1, site 135", "r²SCAN": 2.0}, {"member": "cell 1, site 140", "note": "Its form leaves a lasting rearrangement of the film.", "r²SCAN": 0.0}, {"member": "cell 1, site 165", "note": "Its form lies over another that a wider search found at its site.", "r²SCAN": 1.0}, {"member": "cell 2, site 159", "r²SCAN": 2.0}, {"member": "cell 2, site 164", "r²SCAN": 2.0}, {"member": "cell 2, site 166", "r²SCAN": 3.0}, {"member": "cell 3, site 121", "r²SCAN": 1.0}, {"member": "cell 3, site 164", "r²SCAN": 2.0}, {"member": "cell 3, site 99", "r²SCAN": 0.0}, {"member": "cell 4, site 116", "r²SCAN": 1.0}, {"member": "cell 4, site 120", "r²SCAN": 2.0}, {"member": "cell 4, site 93", "r²SCAN": 1.0}, {"member": "cell 5, site 73", "r²SCAN": 1.0}, {"member": "cell 5, site 80", "r²SCAN": 0.0}, {"member": "cell 5, site 87", "note": "Its form relaxes to another structure in HSE06.", "r²SCAN": 1.0}, {"member": "cell 6, site 135", "r²SCAN": 0.0}, {"member": "cell 6, site 160", "r²SCAN": 0.0}, {"member": "cell 6, site 92", "r²SCAN": 1.0}, {"member": "cell 7, site 105", "note": "Its form lies over another that a wider search found at its site.", "r²SCAN": 0.0}, {"member": "cell 7, site 131", "r²SCAN": 3.0}, {"member": "cell 7, site 89", "note": "Its form leaves a lasting rearrangement of the film.", "r²SCAN": -1.0}, {"member": "cell 8, site 115", "r²SCAN": 2.0}, {"member": "cell 8, site 72", "r²SCAN": 0.0}, {"member": "cell 8, site 95", "r²SCAN": -1.0}]}, {"quantity": "the Ga 2p shift of the nearest metal to an H on metal at charge −1 (with two electrons trapped on metals), with the hole, in eV", "methods_and_checks": ["Plane-wave PAW DFT in VASP 6.6.1, with the potentials In_d, Ga_d_GW, Zn, O and H, at 450 eV, in a periodic amorphous cell of about 72 metal atoms, made self-consistent at the one k-point (¼, ¼, ¼). Each run begins with a rough one in PBEsol, which in a charged cell gives a BRMIX warning, as it starts from neutral atoms. Every run is a single point at a structure that r²SCAN relaxed in our DFT code, in a cell that a learned potential had quenched. A defect's structure is a minimum from a search about one site. It needn't be the lowest there, nor its charge the stable one. The cell has one defect for about 100 O, and a uniform background cancels any charge. Its O are matched to the perfect film's by the least movement, which also names any vacant site, and a distance from the defect is from the nearest of that site and its H. r²SCAN and LAK are meta-GGAs, and HSE06 is a screened hybrid. A shift is a core electron's binding energy, as XPS sees it, less its element's mean in the perfect cell. An initial-state shift has no hole, and is that of the depth of r²SCAN's 1s level, for the metals too. A shift with the hole comes from the cost in total energy of taking an electron from one atom's O 1s, In 3d, Ga 2p or Zn 2p shell and out of the cell, while the valence electrons relax, without spin, and the atoms and the other core electrons are held. That cost less the 1s level's depth is set against its mean over eight O, or two atoms of that metal, drawn at random from the perfect cell, and the difference is added to the initial-state shift. A defect's cell is aligned with the perfect one on the levels of the half of the atoms that lie furthest from the defect. The atoms described are any hydroxyl's O, the nearest metal to any H on metal and, where electrons are trapped, the nearby metal or pair of metals whose spheres gain most s electrons in r²SCAN. Beside an H, those must also match the metals that hold the electrons in our DFT code. If that leaves no O or no metal, the most changed one is added, which is that within 4 Å whose 1s level the defect moves most, up or down. In, Ga and Zn count as bonded to O within 2.65, 2.35 and 2.5 Å, and to H within 2.45, 2.2 and 2.25, and H to O within 1.3. An initial-state shift can have the wrong sign beside a defect: in our first 450 or so defects, r²SCAN's hole added 0.4 to 1.0 eV at a hydroxyl, and took 0.3 to 1.0 eV from a metal with trapped electrons, 0.2 ± 0.1 from a hydride's metal and 0.1 ± 0.2 from an O beside a vacancy. Beside a charged defect that was alone, with no free carriers, the shifts would be roughly 0.2 eV higher for each positive charge and lower for each negative one, which can be 100% of them, and that isn't added. The few drawn atoms leave the zero of the shifts with a hole unsure by about 0.04 eV, or 8% of a shift of 0.5 eV. In five defects' cells, a cutoff of 600 eV or four k-points moved r²SCAN's shifts by at most 0.01 eV, or 2% of their mean size. Between gases, such shifts were within about 5% of those of PySCF with all electrons, though each metal had only two or three gases. No larger cell was tried, and no second code has repeated a film. Against hydroxyls' measured O 1s shifts in eight crystalline hydroxides and oxyhydroxides, r²SCAN's were 14% (0.16 eV) off on average, mostly too small, which passes our bar of 25%. LAK's and HSE06's were 12% off. In amorphous InGaZnO₄, ZnGa₂O₄ and ZnAl₂O₄, seven separations of O 1s from a metal's line, less the same in that metal's own oxide, were 92% (0.23 eV) off in r²SCAN, which misses that bar, though the sources themselves scatter by 0.1 to 0.3 eV. The shifts of metal–metal bonds in GaSe and InSe had the right sign and were 33% too small, but are too few for a test. No shift at a vacancy or a hydride was checked."], "members": [{"member": "cell 1, site 135, Ga 64 (4 O and 1 H)", "note": "Its form is of a sort that in HSE06 is almost never as stable as charge +1, except in Ga-rich films with no In.", "r²SCAN": -0.5, "LAK": -0.5, "HSE06": -0.56}, {"member": "cell 1, site 140, Ga 55 (4 O and 1 H)", "note": "Its form is of a sort that in HSE06 is almost never as stable as charge +1, except in Ga-rich films with no In.", "r²SCAN": 0.02, "LAK": 0.05, "HSE06": 0.01}, {"note": "Its form is of a sort that in HSE06 is almost never as stable as charge +1, except in Ga-rich films with no In. Its form relaxes to another structure in HSE06.", "r²SCAN": -0.4, "LAK": -0.42, "HSE06": -0.46}, {"member": "cell 2, site 164, Ga 46 (3 O and 1 H)", "note": "Its form lies over another that a wider search found at its site. Its form is of a sort that in HSE06 is almost never as stable as charge +1, except in Ga-rich films with no In.", "r²SCAN": -0.46, "LAK": -0.56, "HSE06": -0.45}, {"member": "cell 2, site 166, Ga 51 (4 O and 1 H)", "note": "Its form is shallow in r²SCAN, and may ionise in a larger cell. Its form lies over another that a wider search found at its site. Its form is of a sort that in HSE06 is almost never as stable as charge +1, except in Ga-rich films with no In.", "r²SCAN": 0.12, "LAK": 0.07, "HSE06": 0.11}, {"member": "cell 3, site 121, Ga 48 (4 O and 1 H)", "note": "Its form is of a sort that in HSE06 is almost never as stable as charge +1, except in Ga-rich films with no In.", "r²SCAN": 0.06, "LAK": 0.08, "HSE06": 0.07}, {"member": "cell 3, site 164, Ga 71 (4 O and 1 H)", "note": "Its form lies over another that a wider search found at its site. Its form is of a sort that in HSE06 is almost never as stable as charge +1, except in Ga-rich films with no In.", "r²SCAN": -0.28, "LAK": -0.3, "HSE06": -0.29}, {"member": "cell 3, site 99, Ga 62 (3 O and 1 H)", "note": "Its form lies over another that a wider search found at its site. Its form is of a sort that in HSE06 is almost never as stable as charge +1, except in Ga-rich films with no In.", "r²SCAN": -0.46, "LAK": -0.51, "HSE06": -0.51}, {"member": "cell 4, site 116, Ga 69 (3 O and 1 H)", "note": "Its form is shallow in r²SCAN, and may ionise in a larger cell. Its form is of a sort that in HSE06 is almost never as stable as charge +1, except in Ga-rich films with no In.", "r²SCAN": -0.2, "LAK": -0.21, "HSE06": -0.23}, {"member": "cell 4, site 120, Ga 37 (3 O and 1 H)", "note": "Its form is shallow in r²SCAN, and may ionise in a larger cell. Its form lies over another that a wider search found at its site. Its form is of a sort that in HSE06 is almost never as stable as charge +1, except in Ga-rich films with no In.", "r²SCAN": -0.04, "LAK": -0.06, "HSE06": -0.07}, {"member": "cell 4, site 93, Ga 54 (3 O and 1 H)", "note": "Its form lies over another that a wider search found at its site. Its form is of a sort that in HSE06 is almost never as stable as charge +1, except in Ga-rich films with no In.", "r²SCAN": 0.06, "LAK": 0.08, "HSE06": 0.07}, {"member": "cell 4, site 93, from a later search, Ga 54 (4 O and 1 H)", "note": "Its form is shallow in r²SCAN, and may ionise in a larger cell. Its form is of a sort that in HSE06 is almost never as stable as charge +1, except in Ga-rich films with no In.", "r²SCAN": -0.09, "LAK": -0.06, "HSE06": -0.11}, {"member": "cell 5, site 73, Ga 40 (3 O and 1 H)", "note": "Its form is of a sort that in HSE06 is almost never as stable as charge +1, except in Ga-rich films with no In.", "r²SCAN": -0.01, "LAK": -0.02, "HSE06": -0.05}, {"member": "cell 5, site 80, Ga 41 (4 O and 1 H)", "note": "Its form leaves a lasting rearrangement of the film. Its form is of a sort that in HSE06 is almost never as stable as charge +1, except in Ga-rich films with no In.", "LAK": 0.36}, {"member": "cell 5, site 87, Ga 69 (3 O and 1 H)", "note": "Its form is of a sort that in HSE06 is almost never as stable as charge +1, except in Ga-rich films with no In.", "r²SCAN": -0.11, "LAK": -0.13, "HSE06": -0.14}, {"member": "cell 6, site 135, Ga 54 (3 O and 1 H)", "note": "Its form is of a sort that in HSE06 is almost never as stable as charge +1, except in Ga-rich films with no In.", "r²SCAN": -0.35, "LAK": -0.35, "HSE06": -0.37}, {"member": "cell 7, site 105, Ga 68 (3 O and 1 H)", "note": "Its form leaves a lasting rearrangement of the film. Its form lies over another that a wider search found at its site. Its form is of a sort that in HSE06 is almost never as stable as charge +1, except in Ga-rich films with no In.", "r²SCAN": -0.21, "LAK": -0.19, "HSE06": -0.23}, {"member": "cell 7, site 131, Ga 63 (4 O and 1 H)", "note": "Its form lies over another that a wider search found at its site. Its form is of a sort that in HSE06 is almost never as stable as charge +1, except in Ga-rich films with no In.", "r²SCAN": 0.09, "LAK": 0.14, "HSE06": 0.08}, {"member": "cell 7, site 89, Ga 70 (3 O and 1 H)", "note": "Its form leaves a lasting rearrangement of the film. Its form is of a sort that in HSE06 is almost never as stable as charge +1, except in Ga-rich films with no In.", "r²SCAN": -0.18, "LAK": -0.18, "HSE06": -0.17}, {"member": "cell 8, site 115, Ga 59 (3 O and 1 H)", "note": "Its form leaves a lasting rearrangement of the film. Its form is of a sort that in HSE06 is almost never as stable as charge +1, except in Ga-rich films with no In.", "r²SCAN": 0.13, "LAK": 0.11, "HSE06": 0.12}, {"member": "cell 8, site 72, Ga 69 (4 O and 1 H)", "note": "Its form is of a sort that in HSE06 is almost never as stable as charge +1, except in Ga-rich films with no In.", "r²SCAN": -0.48, "LAK": -0.44, "HSE06": -0.52}]}, {"quantity": "the In 3d shift of a metal with a share of the trapped electrons at charge −1 (with two electrons trapped on metals), with the hole, in eV", "methods_and_checks": ["Plane-wave PAW DFT in VASP 6.6.1, with the potentials In_d, Ga_d_GW, Zn, O and H, at 450 eV, in a periodic amorphous cell of about 72 metal atoms, made self-consistent at the one k-point (¼, ¼, ¼). Each run begins with a rough one in PBEsol, which in a charged cell gives a BRMIX warning, as it starts from neutral atoms. Every run is a single point at a structure that r²SCAN relaxed in our DFT code, in a cell that a learned potential had quenched. A defect's structure is a minimum from a search about one site. It needn't be the lowest there, nor its charge the stable one. The cell has one defect for about 100 O, and a uniform background cancels any charge. Its O are matched to the perfect film's by the least movement, which also names any vacant site, and a distance from the defect is from the nearest of that site and its H. r²SCAN and LAK are meta-GGAs, and HSE06 is a screened hybrid. A shift is a core electron's binding energy, as XPS sees it, less its element's mean in the perfect cell. An initial-state shift has no hole, and is that of the depth of r²SCAN's 1s level, for the metals too. A shift with the hole comes from the cost in total energy of taking an electron from one atom's O 1s, In 3d, Ga 2p or Zn 2p shell and out of the cell, while the valence electrons relax, without spin, and the atoms and the other core electrons are held. That cost less the 1s level's depth is set against its mean over eight O, or two atoms of that metal, drawn at random from the perfect cell, and the difference is added to the initial-state shift. A defect's cell is aligned with the perfect one on the levels of the half of the atoms that lie furthest from the defect. The atoms described are any hydroxyl's O, the nearest metal to any H on metal and, where electrons are trapped, the nearby metal or pair of metals whose spheres gain most s electrons in r²SCAN. Beside an H, those must also match the metals that hold the electrons in our DFT code. If that leaves no O or no metal, the most changed one is added, which is that within 4 Å whose 1s level the defect moves most, up or down. In, Ga and Zn count as bonded to O within 2.65, 2.35 and 2.5 Å, and to H within 2.45, 2.2 and 2.25, and H to O within 1.3. An initial-state shift can have the wrong sign beside a defect: in our first 450 or so defects, r²SCAN's hole added 0.4 to 1.0 eV at a hydroxyl, and took 0.3 to 1.0 eV from a metal with trapped electrons, 0.2 ± 0.1 from a hydride's metal and 0.1 ± 0.2 from an O beside a vacancy. Beside a charged defect that was alone, with no free carriers, the shifts would be roughly 0.2 eV higher for each positive charge and lower for each negative one, which can be 100% of them, and that isn't added. The few drawn atoms leave the zero of the shifts with a hole unsure by about 0.04 eV, or 8% of a shift of 0.5 eV. In five defects' cells, a cutoff of 600 eV or four k-points moved r²SCAN's shifts by at most 0.01 eV, or 2% of their mean size. Between gases, such shifts were within about 5% of those of PySCF with all electrons, though each metal had only two or three gases. No larger cell was tried, and no second code has repeated a film. Against hydroxyls' measured O 1s shifts in eight crystalline hydroxides and oxyhydroxides, r²SCAN's were 14% (0.16 eV) off on average, mostly too small, which passes our bar of 25%. LAK's and HSE06's were 12% off. In amorphous InGaZnO₄, ZnGa₂O₄ and ZnAl₂O₄, seven separations of O 1s from a metal's line, less the same in that metal's own oxide, were 92% (0.23 eV) off in r²SCAN, which misses that bar, though the sources themselves scatter by 0.1 to 0.3 eV. The shifts of metal–metal bonds in GaSe and InSe had the right sign and were 33% too small, but are too few for a test. No shift at a vacancy or a hydride was checked."], "members": [{"member": "cell 1, site 135, In 16 (3 O and 1 H)", "note": "Its form is of a sort that in HSE06 is almost never as stable as charge +1, except in Ga-rich films with no In.", "r²SCAN": -0.47, "LAK": -0.44, "HSE06": -0.52}, {"member": "cell 1, site 140, In 22 (3 O)", "note": "Its form is of a sort that in HSE06 is almost never as stable as charge +1, except in Ga-rich films with no In.", "r²SCAN": -0.22, "LAK": -0.26, "HSE06": -0.23}, {"member": "cell 1, site 140, In 5 (5 O)", "note": "Its form is of a sort that in HSE06 is almost never as stable as charge +1, except in Ga-rich films with no In.", "r²SCAN": 0.08, "LAK": 0.08, "HSE06": 0.05}, {"note": "Its form is of a sort that in HSE06 is almost never as stable as charge +1, except in Ga-rich films with no In. Its form relaxes to another structure in HSE06.", "r²SCAN": -0.46, "LAK": -0.48, "HSE06": -0.51}, {"member": "cell 2, site 159, In 17 (4 O)", "note": "Its form lies over another that a wider search found at its site. Its form is of a sort that in HSE06 is almost never as stable as charge +1, except in Ga-rich films with no In.", "r²SCAN": -0.04, "LAK": -0.02, "HSE06": -0.06}, {"member": "cell 2, site 159, In 20 (4 O)", "note": "Its form lies over another that a wider search found at its site. Its form is of a sort that in HSE06 is almost never as stable as charge +1, except in Ga-rich films with no In.", "r²SCAN": -0.43, "LAK": -0.49, "HSE06": -0.46}, {"member": "cell 2, site 164, In 1 (3 O)", "note": "Its form lies over another that a wider search found at its site. Its form is of a sort that in HSE06 is almost never as stable as charge +1, except in Ga-rich films with no In.", "r²SCAN": -0.72, "LAK": -0.72, "HSE06": -0.77}, {"member": "cell 2, site 166, In 0 (5 O)", "note": "Its form is shallow in r²SCAN, and may ionise in a larger cell. Its form lies over another that a wider search found at its site. Its form is of a sort that in HSE06 is almost never as stable as charge +1, except in Ga-rich films with no In.", "r²SCAN": -0.98, "LAK": -1.05, "HSE06": -1.1}, {"member": "cell 2, site 166, In 12 (4 O)", "note": "Its form is shallow in r²SCAN, and may ionise in a larger cell. Its form lies over another that a wider search found at its site. Its form is of a sort that in HSE06 is almost never as stable as charge +1, except in Ga-rich films with no In.", "r²SCAN": -0.93, "LAK": -0.98, "HSE06": -1.02}, {"member": "cell 3, site 121, In 16 (4 O)", "note": "Its form is of a sort that in HSE06 is almost never as stable as charge +1, except in Ga-rich films with no In.", "r²SCAN": -0.32, "LAK": -0.36, "HSE06": -0.37}, {"member": "cell 3, site 99, In 8 (4 O)", "note": "Its form lies over another that a wider search found at its site. Its form is of a sort that in HSE06 is almost never as stable as charge +1, except in Ga-rich films with no In.", "r²SCAN": -0.66, "LAK": -0.69, "HSE06": -0.74}, {"member": "cell 4, site 116, In 18 (4 O)", "note": "Its form is shallow in r²SCAN, and may ionise in a larger cell. Its form is of a sort that in HSE06 is almost never as stable as charge +1, except in Ga-rich films with no In.", "r²SCAN": -0.5, "LAK": -0.52, "HSE06": -0.55}, {"member": "cell 4, site 116, In 22 (3 O and 1 H)", "note": "Its form is shallow in r²SCAN, and may ionise in a larger cell. Its form is of a sort that in HSE06 is almost never as stable as charge +1, except in Ga-rich films with no In.", "r²SCAN": -0.69, "LAK": -0.69, "HSE06": -0.75}, {"member": "cell 4, site 120, In 10 (5 O)", "note": "Its form is shallow in r²SCAN, and may ionise in a larger cell. Its form lies over another that a wider search found at its site. Its form is of a sort that in HSE06 is almost never as stable as charge +1, except in Ga-rich films with no In.", "r²SCAN": -0.66, "LAK": -0.69, "HSE06": -0.74}, {"member": "cell 4, site 120, In 18 (4 O)", "note": "Its form is shallow in r²SCAN, and may ionise in a larger cell. Its form lies over another that a wider search found at its site. Its form is of a sort that in HSE06 is almost never as stable as charge +1, except in Ga-rich films with no In.", "r²SCAN": -0.54, "LAK": -0.51, "HSE06": -0.61}, {"member": "cell 4, site 93, In 6 (5 O)", "note": "Its form lies over another that a wider search found at its site. Its form is of a sort that in HSE06 is almost never as stable as charge +1, except in Ga-rich films with no In.", "r²SCAN": -0.39, "LAK": -0.4, "HSE06": -0.44}, {"member": "cell 4, site 93, from a later search, In 6 (3 O)", "note": "Its form is shallow in r²SCAN, and may ionise in a larger cell. Its form is of a sort that in HSE06 is almost never as stable as charge +1, except in Ga-rich films with no In.", "r²SCAN": -1.09, "LAK": -1.06, "HSE06": -1.21}, {"member": "cell 5, site 73, In 1 (4 O)", "note": "Its form is of a sort that in HSE06 is almost never as stable as charge +1, except in Ga-rich films with no In.", "r²SCAN": -0.41, "LAK": -0.39, "HSE06": -0.44}, {"member": "cell 5, site 73, In 4 (4 O)", "note": "Its form is of a sort that in HSE06 is almost never as stable as charge +1, except in Ga-rich films with no In.", "r²SCAN": -0.29, "LAK": -0.31, "HSE06": -0.32}, {"member": "cell 5, site 80, In 17 (4 O)", "note": "Its form leaves a lasting rearrangement of the film. Its form is of a sort that in HSE06 is almost never as stable as charge +1, except in Ga-rich films with no In.", "r²SCAN": -0.7, "LAK": -0.72, "HSE06": -0.76}, {"member": "cell 5, site 87, In 12 (3 O)", "note": "Its form is of a sort that in HSE06 is almost never as stable as charge +1, except in Ga-rich films with no In.", "r²SCAN": -0.64, "LAK": -0.65, "HSE06": -0.67}, {"member": "cell 5, site 87, In 13 (5 O)", "note": "Its form is of a sort that in HSE06 is almost never as stable as charge +1, except in Ga-rich films with no In.", "r²SCAN": -0.62, "LAK": -0.65, "HSE06": -0.68}, {"member": "cell 6, site 135, In 5 (4 O)", "note": "Its form is of a sort that in HSE06 is almost never as stable as charge +1, except in Ga-rich films with no In.", "r²SCAN": -0.5, "LAK": -0.52, "HSE06": -0.56}, {"member": "cell 7, site 131, In 15 (4 O)", "note": "Its form lies over another that a wider search found at its site. Its form is of a sort that in HSE06 is almost never as stable as charge +1, except in Ga-rich films with no In.", "r²SCAN": -0.31, "LAK": -0.31}, {"member": "cell 7, site 89, In 1 (3 O)", "note": "Its form leaves a lasting rearrangement of the film. Its form is of a sort that in HSE06 is almost never as stable as charge +1, except in Ga-rich films with no In.", "r²SCAN": -0.11, "LAK": -0.1, "HSE06": -0.12}, {"member": "cell 8, site 115, In 19 (2 O)", "note": "Its form leaves a lasting rearrangement of the film. Its form is of a sort that in HSE06 is almost never as stable as charge +1, except in Ga-rich films with no In.", "HSE06": -0.36}, {"member": "cell 8, site 72, In 5 (4 O)", "note": "Its form is of a sort that in HSE06 is almost never as stable as charge +1, except in Ga-rich films with no In.", "r²SCAN": -0.36, "LAK": -0.36, "HSE06": -0.39}, {"member": "cell 8, site 95, In 16 (4 O and 1 H)", "note": "Its form lies over another that a wider search found at its site. Its form is of a sort that in HSE06 is almost never as stable as charge +1, except in Ga-rich films with no In.", "r²SCAN": -0.52, "LAK": -0.56, "HSE06": -0.55}]}, {"quantity": "the In 3d shift of the nearest metal to an H on metal at charge +1, with the hole, in eV", "methods_and_checks": ["Plane-wave PAW DFT in VASP 6.6.1, with the potentials In_d, Ga_d_GW, Zn, O and H, at 450 eV, in a periodic amorphous cell of about 72 metal atoms, made self-consistent at the one k-point (¼, ¼, ¼). Each run begins with a rough one in PBEsol, which in a charged cell gives a BRMIX warning, as it starts from neutral atoms. Every run is a single point at a structure that r²SCAN relaxed in our DFT code, in a cell that a learned potential had quenched. A defect's structure is a minimum from a search about one site. It needn't be the lowest there, nor its charge the stable one. The cell has one defect for about 100 O, and a uniform background cancels any charge. Its O are matched to the perfect film's by the least movement, which also names any vacant site, and a distance from the defect is from the nearest of that site and its H. r²SCAN and LAK are meta-GGAs, and HSE06 is a screened hybrid. A shift is a core electron's binding energy, as XPS sees it, less its element's mean in the perfect cell. An initial-state shift has no hole, and is that of the depth of r²SCAN's 1s level, for the metals too. A shift with the hole comes from the cost in total energy of taking an electron from one atom's O 1s, In 3d, Ga 2p or Zn 2p shell and out of the cell, while the valence electrons relax, without spin, and the atoms and the other core electrons are held. That cost less the 1s level's depth is set against its mean over eight O, or two atoms of that metal, drawn at random from the perfect cell, and the difference is added to the initial-state shift. A defect's cell is aligned with the perfect one on the levels of the half of the atoms that lie furthest from the defect. The atoms described are any hydroxyl's O, the nearest metal to any H on metal and, where electrons are trapped, the nearby metal or pair of metals whose spheres gain most s electrons in r²SCAN. Beside an H, those must also match the metals that hold the electrons in our DFT code. If that leaves no O or no metal, the most changed one is added, which is that within 4 Å whose 1s level the defect moves most, up or down. In, Ga and Zn count as bonded to O within 2.65, 2.35 and 2.5 Å, and to H within 2.45, 2.2 and 2.25, and H to O within 1.3. An initial-state shift can have the wrong sign beside a defect: in our first 450 or so defects, r²SCAN's hole added 0.4 to 1.0 eV at a hydroxyl, and took 0.3 to 1.0 eV from a metal with trapped electrons, 0.2 ± 0.1 from a hydride's metal and 0.1 ± 0.2 from an O beside a vacancy. Beside a charged defect that was alone, with no free carriers, the shifts would be roughly 0.2 eV higher for each positive charge and lower for each negative one, which can be 100% of them, and that isn't added. The few drawn atoms leave the zero of the shifts with a hole unsure by about 0.04 eV, or 8% of a shift of 0.5 eV. In five defects' cells, a cutoff of 600 eV or four k-points moved r²SCAN's shifts by at most 0.01 eV, or 2% of their mean size. Between gases, such shifts were within about 5% of those of PySCF with all electrons, though each metal had only two or three gases. No larger cell was tried, and no second code has repeated a film. Against hydroxyls' measured O 1s shifts in eight crystalline hydroxides and oxyhydroxides, r²SCAN's were 14% (0.16 eV) off on average, mostly too small, which passes our bar of 25%. LAK's and HSE06's were 12% off. In amorphous InGaZnO₄, ZnGa₂O₄ and ZnAl₂O₄, seven separations of O 1s from a metal's line, less the same in that metal's own oxide, were 92% (0.23 eV) off in r²SCAN, which misses that bar, though the sources themselves scatter by 0.1 to 0.3 eV. The shifts of metal–metal bonds in GaSe and InSe had the right sign and were 33% too small, but are too few for a test. No shift at a vacancy or a hydride was checked."], "members": [{"member": "cell 1, site 135, In 16 (4 O and 1 H)", "r²SCAN": 0.27, "LAK": 0.26, "HSE06": 0.27}, {"member": "cell 1, site 140, In 5 (4 O and 1 H)", "note": "Its form leaves a lasting rearrangement of the film.", "r²SCAN": 0.18, "LAK": 0.17, "HSE06": 0.18}, {"member": "cell 2, site 159, In 17 (6 O and 1 H)", "r²SCAN": 0.64, "LAK": 0.67, "HSE06": 0.64}], "agreement": {"margin": 0.05, "all methods": {"on_each_member's_sign": {"agree": 3, "disagree": 0}, "on_each_pair's_order": {"agree": 3, "disagree": 0}}, "LAK against r²SCAN": {"on_each_member's_sign": {"agree": 3, "disagree": 0}, "on_each_pair's_order": {"agree": 3, "disagree": 0}, "mean_difference": 0.00333, "mean_absolute_difference_as_percent_of_the_mean_size": 4.6, "mean_absolute_difference_in_changes_between_members_as_percent_of_their_mean_size": 8.7}, "HSE06 against r²SCAN": {"on_each_member's_sign": {"agree": 3, "disagree": 0}, "on_each_pair's_order": {"agree": 3, "disagree": 0}, "mean_difference": 0.0, "mean_absolute_difference_as_percent_of_the_mean_size": 0.0, "mean_absolute_difference_in_changes_between_members_as_percent_of_their_mean_size": 0.0}}}, {"quantity": "the O 1s shift of the most changed O within 4 Å at charge +1, with the hole, in eV", "methods_and_checks": ["Plane-wave PAW DFT in VASP 6.6.1, with the potentials In_d, Ga_d_GW, Zn, O and H, at 450 eV, in a periodic amorphous cell of about 72 metal atoms, made self-consistent at the one k-point (¼, ¼, ¼). Each run begins with a rough one in PBEsol, which in a charged cell gives a BRMIX warning, as it starts from neutral atoms. Every run is a single point at a structure that r²SCAN relaxed in our DFT code, in a cell that a learned potential had quenched. A defect's structure is a minimum from a search about one site. It needn't be the lowest there, nor its charge the stable one. The cell has one defect for about 100 O, and a uniform background cancels any charge. Its O are matched to the perfect film's by the least movement, which also names any vacant site, and a distance from the defect is from the nearest of that site and its H. r²SCAN and LAK are meta-GGAs, and HSE06 is a screened hybrid. A shift is a core electron's binding energy, as XPS sees it, less its element's mean in the perfect cell. An initial-state shift has no hole, and is that of the depth of r²SCAN's 1s level, for the metals too. A shift with the hole comes from the cost in total energy of taking an electron from one atom's O 1s, In 3d, Ga 2p or Zn 2p shell and out of the cell, while the valence electrons relax, without spin, and the atoms and the other core electrons are held. That cost less the 1s level's depth is set against its mean over eight O, or two atoms of that metal, drawn at random from the perfect cell, and the difference is added to the initial-state shift. A defect's cell is aligned with the perfect one on the levels of the half of the atoms that lie furthest from the defect. The atoms described are any hydroxyl's O, the nearest metal to any H on metal and, where electrons are trapped, the nearby metal or pair of metals whose spheres gain most s electrons in r²SCAN. Beside an H, those must also match the metals that hold the electrons in our DFT code. If that leaves no O or no metal, the most changed one is added, which is that within 4 Å whose 1s level the defect moves most, up or down. In, Ga and Zn count as bonded to O within 2.65, 2.35 and 2.5 Å, and to H within 2.45, 2.2 and 2.25, and H to O within 1.3. An initial-state shift can have the wrong sign beside a defect: in our first 450 or so defects, r²SCAN's hole added 0.4 to 1.0 eV at a hydroxyl, and took 0.3 to 1.0 eV from a metal with trapped electrons, 0.2 ± 0.1 from a hydride's metal and 0.1 ± 0.2 from an O beside a vacancy. Beside a charged defect that was alone, with no free carriers, the shifts would be roughly 0.2 eV higher for each positive charge and lower for each negative one, which can be 100% of them, and that isn't added. The few drawn atoms leave the zero of the shifts with a hole unsure by about 0.04 eV, or 8% of a shift of 0.5 eV. In five defects' cells, a cutoff of 600 eV or four k-points moved r²SCAN's shifts by at most 0.01 eV, or 2% of their mean size. Between gases, such shifts were within about 5% of those of PySCF with all electrons, though each metal had only two or three gases. No larger cell was tried, and no second code has repeated a film. Against hydroxyls' measured O 1s shifts in eight crystalline hydroxides and oxyhydroxides, r²SCAN's were 14% (0.16 eV) off on average, mostly too small, which passes our bar of 25%. LAK's and HSE06's were 12% off. In amorphous InGaZnO₄, ZnGa₂O₄ and ZnAl₂O₄, seven separations of O 1s from a metal's line, less the same in that metal's own oxide, were 92% (0.23 eV) off in r²SCAN, which misses that bar, though the sources themselves scatter by 0.1 to 0.3 eV. The shifts of metal–metal bonds in GaSe and InSe had the right sign and were 33% too small, but are too few for a test. No shift at a vacancy or a hydride was checked."], "members": [{"member": "cell 1, site 135, O 123 (InGa3)", "r²SCAN": 0.83, "LAK": 0.83, "HSE06": 0.85}, {"member": "cell 1, site 140, O 178 (InGa2)", "note": "Its form leaves a lasting rearrangement of the film.", "r²SCAN": -0.07, "LAK": -0.1, "HSE06": -0.08}, {"note": "Its form lies over another that a wider search found at its site."}, {"member": "cell 2, site 159, O 79 (In2Ga)", "r²SCAN": -0.09, "LAK": -0.09, "HSE06": -0.07}, {"member": "cell 2, site 164, O 157 (InGa2)", "r²SCAN": 0.47, "LAK": 0.51, "HSE06": 0.49}, {"member": "cell 2, site 166, O 95 (Ga3)", "r²SCAN": 0.53, "LAK": 0.55, "HSE06": 0.56}, {"member": "cell 3, site 121, O 84 (InGa2)", "r²SCAN": 0.35, "LAK": 0.39, "HSE06": 0.37}, {"member": "cell 3, site 164, O 122 (InGa2)", "r²SCAN": 0.05, "LAK": 0.09, "HSE06": 0.05}, {"member": "cell 3, site 99, O 156 (InGa2)", "LAK": 0.36}, {"member": "cell 4, site 116, O 136 (InGa2)", "r²SCAN": 0.83, "LAK": 0.84, "HSE06": 0.86}, {"member": "cell 4, site 120, O 175 (Ga3)", "r²SCAN": 0.7, "LAK": 0.72, "HSE06": 0.69}, {"member": "cell 4, site 93, O 141 (Ga3)", "r²SCAN": 1.06, "LAK": 1.08, "HSE06": 1.07}, {"member": "cell 5, site 73, O 103 (Ga3)", "LAK": -0.18, "HSE06": -0.18}, {"member": "cell 5, site 80, O 167 (In2Ga2)", "r²SCAN": 0.29, "LAK": 0.29, "HSE06": 0.28}, {"member": "cell 5, site 87, O 101 (InGa2)", "note": "Its form relaxes to another structure in HSE06.", "r²SCAN": 0.98, "LAK": 0.99, "HSE06": 0.99}, {"member": "cell 6, site 135, O 123 (In2Ga)", "r²SCAN": -0.63, "LAK": -0.65, "HSE06": -0.65}, {"member": "cell 6, site 160, O 120 (InGa2)", "r²SCAN": 0.11, "LAK": 0.13, "HSE06": 0.12}, {"member": "cell 6, site 92, O 121 (Ga3)", "r²SCAN": 0.21, "LAK": 0.19, "HSE06": 0.22}, {"member": "cell 7, site 105, O 129 (In2Ga2)", "note": "Its form lies over another that a wider search found at its site.", "r²SCAN": -0.13, "LAK": -0.14, "HSE06": -0.13}, {"member": "cell 7, site 131, O 170 (In2Ga2)", "r²SCAN": 0.6, "LAK": 0.6, "HSE06": 0.64}, {"member": "cell 7, site 89, O 114 (Ga3)", "note": "Its form leaves a lasting rearrangement of the film.", "r²SCAN": 0.56, "LAK": 0.56, "HSE06": 0.57}, {"member": "cell 8, site 115, O 143 (In2Ga)", "r²SCAN": 0.01, "LAK": -0.01, "HSE06": 0.03}, {"member": "cell 8, site 72, O 120 (InGa2)", "r²SCAN": 0.11, "LAK": 0.14, "HSE06": 0.12}, {"member": "cell 8, site 95, O 144 (InGa2)", "r²SCAN": -0.99, "LAK": -1.05, "HSE06": -1.02}]}, {"quantity": "the O 1s shift of the most changed O within 4 Å at charge −1 (with two electrons trapped on metals), with the hole, in eV", "methods_and_checks": ["Plane-wave PAW DFT in VASP 6.6.1, with the potentials In_d, Ga_d_GW, Zn, O and H, at 450 eV, in a periodic amorphous cell of about 72 metal atoms, made self-consistent at the one k-point (¼, ¼, ¼). Each run begins with a rough one in PBEsol, which in a charged cell gives a BRMIX warning, as it starts from neutral atoms. Every run is a single point at a structure that r²SCAN relaxed in our DFT code, in a cell that a learned potential had quenched. A defect's structure is a minimum from a search about one site. It needn't be the lowest there, nor its charge the stable one. The cell has one defect for about 100 O, and a uniform background cancels any charge. Its O are matched to the perfect film's by the least movement, which also names any vacant site, and a distance from the defect is from the nearest of that site and its H. r²SCAN and LAK are meta-GGAs, and HSE06 is a screened hybrid. A shift is a core electron's binding energy, as XPS sees it, less its element's mean in the perfect cell. An initial-state shift has no hole, and is that of the depth of r²SCAN's 1s level, for the metals too. A shift with the hole comes from the cost in total energy of taking an electron from one atom's O 1s, In 3d, Ga 2p or Zn 2p shell and out of the cell, while the valence electrons relax, without spin, and the atoms and the other core electrons are held. That cost less the 1s level's depth is set against its mean over eight O, or two atoms of that metal, drawn at random from the perfect cell, and the difference is added to the initial-state shift. A defect's cell is aligned with the perfect one on the levels of the half of the atoms that lie furthest from the defect. The atoms described are any hydroxyl's O, the nearest metal to any H on metal and, where electrons are trapped, the nearby metal or pair of metals whose spheres gain most s electrons in r²SCAN. Beside an H, those must also match the metals that hold the electrons in our DFT code. If that leaves no O or no metal, the most changed one is added, which is that within 4 Å whose 1s level the defect moves most, up or down. In, Ga and Zn count as bonded to O within 2.65, 2.35 and 2.5 Å, and to H within 2.45, 2.2 and 2.25, and H to O within 1.3. An initial-state shift can have the wrong sign beside a defect: in our first 450 or so defects, r²SCAN's hole added 0.4 to 1.0 eV at a hydroxyl, and took 0.3 to 1.0 eV from a metal with trapped electrons, 0.2 ± 0.1 from a hydride's metal and 0.1 ± 0.2 from an O beside a vacancy. Beside a charged defect that was alone, with no free carriers, the shifts would be roughly 0.2 eV higher for each positive charge and lower for each negative one, which can be 100% of them, and that isn't added. The few drawn atoms leave the zero of the shifts with a hole unsure by about 0.04 eV, or 8% of a shift of 0.5 eV. In five defects' cells, a cutoff of 600 eV or four k-points moved r²SCAN's shifts by at most 0.01 eV, or 2% of their mean size. Between gases, such shifts were within about 5% of those of PySCF with all electrons, though each metal had only two or three gases. No larger cell was tried, and no second code has repeated a film. Against hydroxyls' measured O 1s shifts in eight crystalline hydroxides and oxyhydroxides, r²SCAN's were 14% (0.16 eV) off on average, mostly too small, which passes our bar of 25%. LAK's and HSE06's were 12% off. In amorphous InGaZnO₄, ZnGa₂O₄ and ZnAl₂O₄, seven separations of O 1s from a metal's line, less the same in that metal's own oxide, were 92% (0.23 eV) off in r²SCAN, which misses that bar, though the sources themselves scatter by 0.1 to 0.3 eV. The shifts of metal–metal bonds in GaSe and InSe had the right sign and were 33% too small, but are too few for a test. No shift at a vacancy or a hydride was checked."], "members": [{"member": "cell 1, site 135, O 79 (InGa2)", "note": "Its form is of a sort that in HSE06 is almost never as stable as charge +1, except in Ga-rich films with no In.", "HSE06": -0.37}, {"member": "cell 1, site 140, O 178 (InGa2)", "note": "Its form is of a sort that in HSE06 is almost never as stable as charge +1, except in Ga-rich films with no In.", "r²SCAN": -0.24, "LAK": -0.27, "HSE06": -0.25}, {"note": "Its form is of a sort that in HSE06 is almost never as stable as charge +1, except in Ga-rich films with no In. Its form relaxes to another structure in HSE06.", "r²SCAN": -1.09, "LAK": -1.12, "HSE06": -1.13}, {"member": "cell 2, site 159, O 146 (In3Ga2)", "note": "Its form lies over another that a wider search found at its site. Its form is of a sort that in HSE06 is almost never as stable as charge +1, except in Ga-rich films with no In.", "r²SCAN": -0.32}, {"member": "cell 2, site 164, O 78 (In2Ga)", "note": "Its form lies over another that a wider search found at its site. Its form is of a sort that in HSE06 is almost never as stable as charge +1, except in Ga-rich films with no In.", "r²SCAN": -1.14, "LAK": -1.13, "HSE06": -1.19}, {"member": "cell 2, site 166, O 113 (Ga3)", "note": "Its form is shallow in r²SCAN, and may ionise in a larger cell. Its form lies over another that a wider search found at its site. Its form is of a sort that in HSE06 is almost never as stable as charge +1, except in Ga-rich films with no In.", "r²SCAN": 0.05, "LAK": 0.06, "HSE06": 0.05}, {"member": "cell 3, site 121, O 164 (Ga3)", "note": "Its form is of a sort that in HSE06 is almost never as stable as charge +1, except in Ga-rich films with no In.", "r²SCAN": -0.17, "LAK": -0.17, "HSE06": -0.17}, {"member": "cell 3, site 164, O 98 (InGa2)", "note": "Its form lies over another that a wider search found at its site. Its form is of a sort that in HSE06 is almost never as stable as charge +1, except in Ga-rich films with no In.", "r²SCAN": -0.29, "LAK": -0.31, "HSE06": -0.32}, {"member": "cell 3, site 99, O 156 (InGa2)", "note": "Its form lies over another that a wider search found at its site. Its form is of a sort that in HSE06 is almost never as stable as charge +1, except in Ga-rich films with no In.", "r²SCAN": 0.24, "LAK": 0.26, "HSE06": 0.24}, {"member": "cell 4, site 116, O 136 (InGa2)", "note": "Its form is shallow in r²SCAN, and may ionise in a larger cell. Its form is of a sort that in HSE06 is almost never as stable as charge +1, except in Ga-rich films with no In.", "r²SCAN": 0.56, "LAK": 0.57, "HSE06": 0.56}, {"member": "cell 4, site 120, O 162 (Ga3)", "note": "Its form is shallow in r²SCAN, and may ionise in a larger cell. Its form lies over another that a wider search found at its site. Its form is of a sort that in HSE06 is almost never as stable as charge +1, except in Ga-rich films with no In.", "r²SCAN": 0.67, "LAK": 0.67, "HSE06": 0.69}, {"member": "cell 4, site 93, O 169 (In2Ga)", "note": "Its form lies over another that a wider search found at its site. Its form is of a sort that in HSE06 is almost never as stable as charge +1, except in Ga-rich films with no In.", "r²SCAN": -0.95, "LAK": -0.99, "HSE06": -0.99}, {"member": "cell 4, site 93, from a later search, O 169 (In2Ga2)", "note": "Its form is shallow in r²SCAN, and may ionise in a larger cell. Its form is of a sort that in HSE06 is almost never as stable as charge +1, except in Ga-rich films with no In.", "r²SCAN": -0.14, "LAK": -0.19, "HSE06": -0.21}, {"member": "cell 5, site 73, O 103 (Ga3)", "note": "Its form is of a sort that in HSE06 is almost never as stable as charge +1, except in Ga-rich films with no In.", "r²SCAN": 0.27, "LAK": 0.26, "HSE06": 0.25}, {"member": "cell 5, site 80, O 167 (In2Ga2)", "note": "Its form leaves a lasting rearrangement of the film. Its form is of a sort that in HSE06 is almost never as stable as charge +1, except in Ga-rich films with no In.", "r²SCAN": 0.43, "LAK": 0.42, "HSE06": 0.44}, {"member": "cell 5, site 87, O 93 (In2Ga)", "note": "Its form is of a sort that in HSE06 is almost never as stable as charge +1, except in Ga-rich films with no In.", "r²SCAN": -1.01, "LAK": -1.06, "HSE06": -1.06}, {"member": "cell 6, site 135, O 123 (In2Ga)", "note": "Its form is of a sort that in HSE06 is almost never as stable as charge +1, except in Ga-rich films with no In.", "r²SCAN": -0.93, "LAK": -0.96, "HSE06": -0.97}, {"member": "cell 6, site 160, O 132 (In2Ga2)", "note": "Its form lies over another that a wider search found at its site. Its form is of a sort that in HSE06 is almost never as stable as charge +1, except in Ga-rich films with no In.", "r²SCAN": -0.95, "LAK": -0.99, "HSE06": -0.98}, {"member": "cell 6, site 92, O 118 (InGa2)", "note": "Its form is of a sort that in HSE06 is almost never as stable as charge +1, except in Ga-rich films with no In.", "r²SCAN": -0.46, "LAK": -0.47, "HSE06": -0.48}, {"note": "Its form leaves a lasting rearrangement of the film. Its form lies over another that a wider search found at its site. Its form is of a sort that in HSE06 is almost never as stable as charge +1, except in Ga-rich films with no In.", "r²SCAN": -0.41, "LAK": -0.42, "HSE06": -0.43}, {"member": "cell 7, site 131, O 120 (InGa3)", "note": "Its form lies over another that a wider search found at its site. Its form is of a sort that in HSE06 is almost never as stable as charge +1, except in Ga-rich films with no In.", "r²SCAN": 0.41, "LAK": 0.42, "HSE06": 0.43}, {"member": "cell 7, site 89, O 114 (Ga3)", "note": "Its form leaves a lasting rearrangement of the film. Its form is of a sort that in HSE06 is almost never as stable as charge +1, except in Ga-rich films with no In.", "r²SCAN": 0.52, "LAK": 0.51, "HSE06": 0.53}, {"member": "cell 8, site 115, O 83 (InGa2)", "note": "Its form leaves a lasting rearrangement of the film. Its form is of a sort that in HSE06 is almost never as stable as charge +1, except in Ga-rich films with no In.", "r²SCAN": 0.28, "LAK": 0.27, "HSE06": 0.26}, {"member": "cell 8, site 72, O 140 (In2Ga)", "note": "Its form is of a sort that in HSE06 is almost never as stable as charge +1, except in Ga-rich films with no In.", "r²SCAN": -0.18, "LAK": -0.18, "HSE06": -0.17}, {"member": "cell 8, site 95, O 102 (In2Ga)", "note": "Its form lies over another that a wider search found at its site. Its form is of a sort that in HSE06 is almost never as stable as charge +1, except in Ga-rich films with no In.", "r²SCAN": -0.79, "LAK": -0.79, "HSE06": -0.81}]}, {"quantity": "the Ga 2p shift of the nearest metal to an H on metal at charge +1, with the hole, in eV", "methods_and_checks": ["Plane-wave PAW DFT in VASP 6.6.1, with the potentials In_d, Ga_d_GW, Zn, O and H, at 450 eV, in a periodic amorphous cell of about 72 metal atoms, made self-consistent at the one k-point (¼, ¼, ¼). Each run begins with a rough one in PBEsol, which in a charged cell gives a BRMIX warning, as it starts from neutral atoms. Every run is a single point at a structure that r²SCAN relaxed in our DFT code, in a cell that a learned potential had quenched. A defect's structure is a minimum from a search about one site. It needn't be the lowest there, nor its charge the stable one. The cell has one defect for about 100 O, and a uniform background cancels any charge. Its O are matched to the perfect film's by the least movement, which also names any vacant site, and a distance from the defect is from the nearest of that site and its H. r²SCAN and LAK are meta-GGAs, and HSE06 is a screened hybrid. A shift is a core electron's binding energy, as XPS sees it, less its element's mean in the perfect cell. An initial-state shift has no hole, and is that of the depth of r²SCAN's 1s level, for the metals too. A shift with the hole comes from the cost in total energy of taking an electron from one atom's O 1s, In 3d, Ga 2p or Zn 2p shell and out of the cell, while the valence electrons relax, without spin, and the atoms and the other core electrons are held. That cost less the 1s level's depth is set against its mean over eight O, or two atoms of that metal, drawn at random from the perfect cell, and the difference is added to the initial-state shift. A defect's cell is aligned with the perfect one on the levels of the half of the atoms that lie furthest from the defect. The atoms described are any hydroxyl's O, the nearest metal to any H on metal and, where electrons are trapped, the nearby metal or pair of metals whose spheres gain most s electrons in r²SCAN. Beside an H, those must also match the metals that hold the electrons in our DFT code. If that leaves no O or no metal, the most changed one is added, which is that within 4 Å whose 1s level the defect moves most, up or down. In, Ga and Zn count as bonded to O within 2.65, 2.35 and 2.5 Å, and to H within 2.45, 2.2 and 2.25, and H to O within 1.3. An initial-state shift can have the wrong sign beside a defect: in our first 450 or so defects, r²SCAN's hole added 0.4 to 1.0 eV at a hydroxyl, and took 0.3 to 1.0 eV from a metal with trapped electrons, 0.2 ± 0.1 from a hydride's metal and 0.1 ± 0.2 from an O beside a vacancy. Beside a charged defect that was alone, with no free carriers, the shifts would be roughly 0.2 eV higher for each positive charge and lower for each negative one, which can be 100% of them, and that isn't added. The few drawn atoms leave the zero of the shifts with a hole unsure by about 0.04 eV, or 8% of a shift of 0.5 eV. In five defects' cells, a cutoff of 600 eV or four k-points moved r²SCAN's shifts by at most 0.01 eV, or 2% of their mean size. Between gases, such shifts were within about 5% of those of PySCF with all electrons, though each metal had only two or three gases. No larger cell was tried, and no second code has repeated a film. Against hydroxyls' measured O 1s shifts in eight crystalline hydroxides and oxyhydroxides, r²SCAN's were 14% (0.16 eV) off on average, mostly too small, which passes our bar of 25%. LAK's and HSE06's were 12% off. In amorphous InGaZnO₄, ZnGa₂O₄ and ZnAl₂O₄, seven separations of O 1s from a metal's line, less the same in that metal's own oxide, were 92% (0.23 eV) off in r²SCAN, which misses that bar, though the sources themselves scatter by 0.1 to 0.3 eV. The shifts of metal–metal bonds in GaSe and InSe had the right sign and were 33% too small, but are too few for a test. No shift at a vacancy or a hydride was checked."], "members": [{"note": "Its form lies over another that a wider search found at its site.", "r²SCAN": 0.01, "LAK": 0.01, "HSE06": -0.02}, {"member": "cell 2, site 164, Ga 46 (3 O and 1 H)", "r²SCAN": 0.39, "HSE06": 0.43}, {"member": "cell 2, site 166, Ga 51 (4 O and 1 H)", "r²SCAN": 0.03, "LAK": -0.02, "HSE06": 0.03}, {"member": "cell 3, site 121, Ga 48 (3 O and 1 H)", "r²SCAN": 0.31, "LAK": 0.3, "HSE06": 0.3}, {"member": "cell 3, site 164, Ga 49 (4 O and 1 H)", "r²SCAN": 0.24, "LAK": 0.25, "HSE06": 0.25}, {"member": "cell 3, site 99, Ga 62 (3 O and 1 H)", "r²SCAN": -0.11, "LAK": -0.14, "HSE06": -0.13}, {"member": "cell 4, site 116, Ga 69 (3 O and 1 H)", "r²SCAN": 0.38, "LAK": 0.39, "HSE06": 0.41}, {"member": "cell 4, site 120, Ga 32 (3 O and 1 H)", "r²SCAN": -0.46, "LAK": -0.44, "HSE06": -0.49}, {"member": "cell 4, site 93, Ga 54 (4 O and 1 H)", "r²SCAN": -0.01, "LAK": 0.03, "HSE06": 0.0}, {"member": "cell 5, site 73, Ga 40 (3 O and 1 H)", "r²SCAN": -0.02, "LAK": -0.02, "HSE06": -0.05}, {"member": "cell 5, site 80, Ga 41 (4 O and 1 H)", "r²SCAN": 0.43, "LAK": 0.46, "HSE06": 0.45}, {"member": "cell 5, site 87, Ga 69 (3 O and 1 H)", "note": "Its form relaxes to another structure in HSE06.", "r²SCAN": 0.27, "LAK": 0.28, "HSE06": 0.28}, {"member": "cell 6, site 135, Ga 31 (3 O and 1 H)", "r²SCAN": -0.09, "LAK": -0.1, "HSE06": -0.1}, {"member": "cell 6, site 160, Ga 47 (3 O and 1 H)", "r²SCAN": -0.03, "LAK": -0.04, "HSE06": -0.01}, {"member": "cell 6, site 92, Ga 36 (3 O and 1 H)", "r²SCAN": 0.45, "LAK": 0.44, "HSE06": 0.5}, {"member": "cell 7, site 105, Ga 68 (4 O and 1 H)", "note": "Its form lies over another that a wider search found at its site.", "r²SCAN": -0.15, "LAK": -0.1, "HSE06": -0.17}, {"member": "cell 7, site 131, Ga 43 (3 O and 1 H)", "r²SCAN": 0.07, "LAK": 0.08, "HSE06": 0.1}, {"member": "cell 7, site 89, Ga 70 (4 O and 1 H)", "note": "Its form leaves a lasting rearrangement of the film.", "r²SCAN": 0.12, "HSE06": 0.13}, {"member": "cell 8, site 115, Ga 59 (3 O and 1 H)", "r²SCAN": 0.27, "LAK": 0.26, "HSE06": 0.29}, {"member": "cell 8, site 72, Ga 42 (4 O and 1 H)", "r²SCAN": 0.41, "LAK": 0.46, "HSE06": 0.44}, {"member": "cell 8, site 95, Ga 41 (4 O and 1 H)", "r²SCAN": 0.09, "HSE06": 0.05}]}, {"quantity": "the Ga 2p shift of a metal with a share of the trapped electrons at charge −1 (with two electrons trapped on metals), with the hole, in eV", "methods_and_checks": ["Plane-wave PAW DFT in VASP 6.6.1, with the potentials In_d, Ga_d_GW, Zn, O and H, at 450 eV, in a periodic amorphous cell of about 72 metal atoms, made self-consistent at the one k-point (¼, ¼, ¼). Each run begins with a rough one in PBEsol, which in a charged cell gives a BRMIX warning, as it starts from neutral atoms. Every run is a single point at a structure that r²SCAN relaxed in our DFT code, in a cell that a learned potential had quenched. A defect's structure is a minimum from a search about one site. It needn't be the lowest there, nor its charge the stable one. The cell has one defect for about 100 O, and a uniform background cancels any charge. Its O are matched to the perfect film's by the least movement, which also names any vacant site, and a distance from the defect is from the nearest of that site and its H. r²SCAN and LAK are meta-GGAs, and HSE06 is a screened hybrid. A shift is a core electron's binding energy, as XPS sees it, less its element's mean in the perfect cell. An initial-state shift has no hole, and is that of the depth of r²SCAN's 1s level, for the metals too. A shift with the hole comes from the cost in total energy of taking an electron from one atom's O 1s, In 3d, Ga 2p or Zn 2p shell and out of the cell, while the valence electrons relax, without spin, and the atoms and the other core electrons are held. That cost less the 1s level's depth is set against its mean over eight O, or two atoms of that metal, drawn at random from the perfect cell, and the difference is added to the initial-state shift. A defect's cell is aligned with the perfect one on the levels of the half of the atoms that lie furthest from the defect. The atoms described are any hydroxyl's O, the nearest metal to any H on metal and, where electrons are trapped, the nearby metal or pair of metals whose spheres gain most s electrons in r²SCAN. Beside an H, those must also match the metals that hold the electrons in our DFT code. If that leaves no O or no metal, the most changed one is added, which is that within 4 Å whose 1s level the defect moves most, up or down. In, Ga and Zn count as bonded to O within 2.65, 2.35 and 2.5 Å, and to H within 2.45, 2.2 and 2.25, and H to O within 1.3. An initial-state shift can have the wrong sign beside a defect: in our first 450 or so defects, r²SCAN's hole added 0.4 to 1.0 eV at a hydroxyl, and took 0.3 to 1.0 eV from a metal with trapped electrons, 0.2 ± 0.1 from a hydride's metal and 0.1 ± 0.2 from an O beside a vacancy. Beside a charged defect that was alone, with no free carriers, the shifts would be roughly 0.2 eV higher for each positive charge and lower for each negative one, which can be 100% of them, and that isn't added. The few drawn atoms leave the zero of the shifts with a hole unsure by about 0.04 eV, or 8% of a shift of 0.5 eV. In five defects' cells, a cutoff of 600 eV or four k-points moved r²SCAN's shifts by at most 0.01 eV, or 2% of their mean size. Between gases, such shifts were within about 5% of those of PySCF with all electrons, though each metal had only two or three gases. No larger cell was tried, and no second code has repeated a film. Against hydroxyls' measured O 1s shifts in eight crystalline hydroxides and oxyhydroxides, r²SCAN's were 14% (0.16 eV) off on average, mostly too small, which passes our bar of 25%. LAK's and HSE06's were 12% off. In amorphous InGaZnO₄, ZnGa₂O₄ and ZnAl₂O₄, seven separations of O 1s from a metal's line, less the same in that metal's own oxide, were 92% (0.23 eV) off in r²SCAN, which misses that bar, though the sources themselves scatter by 0.1 to 0.3 eV. The shifts of metal–metal bonds in GaSe and InSe had the right sign and were 33% too small, but are too few for a test. No shift at a vacancy or a hydride was checked."], "members": [{"note": "Its form is of a sort that in HSE06 is almost never as stable as charge +1, except in Ga-rich films with no In. Its form relaxes to another structure in HSE06.", "r²SCAN": -0.27, "LAK": -0.27, "HSE06": -0.29}, {"member": "cell 3, site 121, Ga 33 (3 O)", "note": "Its form is of a sort that in HSE06 is almost never as stable as charge +1, except in Ga-rich films with no In.", "r²SCAN": -0.85, "LAK": -0.96, "HSE06": -0.89}, {"member": "cell 3, site 164, Ga 49 (2 O)", "note": "Its form lies over another that a wider search found at its site. Its form is of a sort that in HSE06 is almost never as stable as charge +1, except in Ga-rich films with no In.", "r²SCAN": -0.25, "LAK": -0.27, "HSE06": -0.27}, {"member": "cell 3, site 99, Ga 59 (3 O)", "note": "Its form lies over another that a wider search found at its site. Its form is of a sort that in HSE06 is almost never as stable as charge +1, except in Ga-rich films with no In.", "r²SCAN": -0.78, "LAK": -0.87, "HSE06": -0.82}, {"member": "cell 4, site 93, Ga 59 (3 O)", "note": "Its form lies over another that a wider search found at its site. Its form is of a sort that in HSE06 is almost never as stable as charge +1, except in Ga-rich films with no In.", "r²SCAN": -0.64, "LAK": -0.69, "HSE06": -0.67}, {"member": "cell 5, site 80, Ga 61 (3 O)", "note": "Its form leaves a lasting rearrangement of the film. Its form is of a sort that in HSE06 is almost never as stable as charge +1, except in Ga-rich films with no In.", "r²SCAN": -0.67, "LAK": -0.77, "HSE06": -0.7}, {"member": "cell 6, site 135, Ga 31 (3 O)", "note": "Its form is of a sort that in HSE06 is almost never as stable as charge +1, except in Ga-rich films with no In.", "r²SCAN": -0.66, "LAK": -0.69, "HSE06": -0.66}, {"member": "cell 6, site 160, Ga 47 (3 O)", "note": "Its form lies over another that a wider search found at its site. Its form is of a sort that in HSE06 is almost never as stable as charge +1, except in Ga-rich films with no In.", "r²SCAN": -0.6, "LAK": -0.62, "HSE06": -0.62}, {"member": "cell 6, site 160, Ga 64 (3 O)", "note": "Its form lies over another that a wider search found at its site. Its form is of a sort that in HSE06 is almost never as stable as charge +1, except in Ga-rich films with no In.", "r²SCAN": -0.25, "LAK": -0.23, "HSE06": -0.25}, {"member": "cell 6, site 92, Ga 32 (3 O)", "note": "Its form is of a sort that in HSE06 is almost never as stable as charge +1, except in Ga-rich films with no In.", "r²SCAN": -0.52, "LAK": -0.54, "HSE06": -0.55}, {"member": "cell 6, site 92, Ga 36 (3 O and 1 H)", "note": "Its form is of a sort that in HSE06 is almost never as stable as charge +1, except in Ga-rich films with no In.", "r²SCAN": -0.6, "LAK": -0.64, "HSE06": -0.61}, {"member": "cell 7, site 105, Ga 29 (3 O)", "note": "Its form leaves a lasting rearrangement of the film. Its form lies over another that a wider search found at its site. Its form is of a sort that in HSE06 is almost never as stable as charge +1, except in Ga-rich films with no In.", "r²SCAN": -0.83, "LAK": -0.87, "HSE06": -0.87}, {"member": "cell 7, site 105, Ga 57 (3 O)", "note": "Its form leaves a lasting rearrangement of the film. Its form lies over another that a wider search found at its site. Its form is of a sort that in HSE06 is almost never as stable as charge +1, except in Ga-rich films with no In.", "r²SCAN": -0.64, "LAK": -0.66, "HSE06": -0.68}, {"member": "cell 7, site 131, Ga 43 (3 O)", "note": "Its form lies over another that a wider search found at its site. Its form is of a sort that in HSE06 is almost never as stable as charge +1, except in Ga-rich films with no In.", "r²SCAN": -0.63, "LAK": -0.65, "HSE06": -0.64}, {"member": "cell 7, site 89, Ga 44 (3 O)", "note": "Its form leaves a lasting rearrangement of the film. Its form is of a sort that in HSE06 is almost never as stable as charge +1, except in Ga-rich films with no In.", "r²SCAN": -0.07, "LAK": -0.09, "HSE06": -0.07}, {"member": "cell 8, site 72, Ga 42 (4 O)", "note": "Its form is of a sort that in HSE06 is almost never as stable as charge +1, except in Ga-rich films with no In.", "r²SCAN": -0.29, "LAK": -0.28, "HSE06": -0.29}, {"member": "cell 8, site 95, Ga 41 (3 O)", "note": "Its form lies over another that a wider search found at its site. Its form is of a sort that in HSE06 is almost never as stable as charge +1, except in Ga-rich films with no In.", "r²SCAN": -0.32, "LAK": -0.29}]}, {"quantity": "the In 3d shift of the nearest metal to an H on metal at charge −1 (with two electrons trapped on metals), with the hole, in eV", "methods_and_checks": ["Plane-wave PAW DFT in VASP 6.6.1, with the potentials In_d, Ga_d_GW, Zn, O and H, at 450 eV, in a periodic amorphous cell of about 72 metal atoms, made self-consistent at the one k-point (¼, ¼, ¼). Each run begins with a rough one in PBEsol, which in a charged cell gives a BRMIX warning, as it starts from neutral atoms. Every run is a single point at a structure that r²SCAN relaxed in our DFT code, in a cell that a learned potential had quenched. A defect's structure is a minimum from a search about one site. It needn't be the lowest there, nor its charge the stable one. The cell has one defect for about 100 O, and a uniform background cancels any charge. Its O are matched to the perfect film's by the least movement, which also names any vacant site, and a distance from the defect is from the nearest of that site and its H. r²SCAN and LAK are meta-GGAs, and HSE06 is a screened hybrid. A shift is a core electron's binding energy, as XPS sees it, less its element's mean in the perfect cell. An initial-state shift has no hole, and is that of the depth of r²SCAN's 1s level, for the metals too. A shift with the hole comes from the cost in total energy of taking an electron from one atom's O 1s, In 3d, Ga 2p or Zn 2p shell and out of the cell, while the valence electrons relax, without spin, and the atoms and the other core electrons are held. That cost less the 1s level's depth is set against its mean over eight O, or two atoms of that metal, drawn at random from the perfect cell, and the difference is added to the initial-state shift. A defect's cell is aligned with the perfect one on the levels of the half of the atoms that lie furthest from the defect. The atoms described are any hydroxyl's O, the nearest metal to any H on metal and, where electrons are trapped, the nearby metal or pair of metals whose spheres gain most s electrons in r²SCAN. Beside an H, those must also match the metals that hold the electrons in our DFT code. If that leaves no O or no metal, the most changed one is added, which is that within 4 Å whose 1s level the defect moves most, up or down. In, Ga and Zn count as bonded to O within 2.65, 2.35 and 2.5 Å, and to H within 2.45, 2.2 and 2.25, and H to O within 1.3. An initial-state shift can have the wrong sign beside a defect: in our first 450 or so defects, r²SCAN's hole added 0.4 to 1.0 eV at a hydroxyl, and took 0.3 to 1.0 eV from a metal with trapped electrons, 0.2 ± 0.1 from a hydride's metal and 0.1 ± 0.2 from an O beside a vacancy. Beside a charged defect that was alone, with no free carriers, the shifts would be roughly 0.2 eV higher for each positive charge and lower for each negative one, which can be 100% of them, and that isn't added. The few drawn atoms leave the zero of the shifts with a hole unsure by about 0.04 eV, or 8% of a shift of 0.5 eV. In five defects' cells, a cutoff of 600 eV or four k-points moved r²SCAN's shifts by at most 0.01 eV, or 2% of their mean size. Between gases, such shifts were within about 5% of those of PySCF with all electrons, though each metal had only two or three gases. No larger cell was tried, and no second code has repeated a film. Against hydroxyls' measured O 1s shifts in eight crystalline hydroxides and oxyhydroxides, r²SCAN's were 14% (0.16 eV) off on average, mostly too small, which passes our bar of 25%. LAK's and HSE06's were 12% off. In amorphous InGaZnO₄, ZnGa₂O₄ and ZnAl₂O₄, seven separations of O 1s from a metal's line, less the same in that metal's own oxide, were 92% (0.23 eV) off in r²SCAN, which misses that bar, though the sources themselves scatter by 0.1 to 0.3 eV. The shifts of metal–metal bonds in GaSe and InSe had the right sign and were 33% too small, but are too few for a test. No shift at a vacancy or a hydride was checked."], "members": [{"member": "cell 2, site 159, In 6 (5 O and 1 H)", "note": "Its form lies over another that a wider search found at its site. Its form is of a sort that in HSE06 is almost never as stable as charge +1, except in Ga-rich films with no In.", "LAK": -0.35, "HSE06": -0.38}, {"member": "cell 6, site 160, In 23 (5 O and 1 H)", "note": "Its form lies over another that a wider search found at its site. Its form is of a sort that in HSE06 is almost never as stable as charge +1, except in Ga-rich films with no In.", "r²SCAN": -0.43, "LAK": -0.43, "HSE06": -0.47}, {"member": "cell 8, site 95, In 17 (4 O and 1 H)", "note": "Its form lies over another that a wider search found at its site. Its form is of a sort that in HSE06 is almost never as stable as charge +1, except in Ga-rich films with no In.", "r²SCAN": -0.65, "LAK": -0.69, "HSE06": -0.67}]}]}